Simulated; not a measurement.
{"formula": "SrNiSi2", "space_group": "R-3m", "property": "optical response and colour of a metal", "method": {"name": "r²SCAN", "program": "dft", "known_error": "In our tests on 21 metals, its reflectance near 633 nm missed the measured one by 4 percentage points in the median, but by 19 to 28 in copper, TiN and AuAl₂, and in an earlier test by 38 in VN."}, "notes": ["The spectrum is that of independent particles, without local fields or spin–orbit coupling. The free electrons' damping isn't calculated, but taken as 0.1 eV. The transitions between bands are smeared by 0.1 eV, and their lifetimes, which would smooth peaks and dips, are left out.", "A reflectance is a flat surface's at normal incidence, and the colour is that of its mirror reflection in daylight. They and ε are means over polarisations. The film is free-standing and has that mean ε, and the sunlight is AM1.5G. The sphere is far smaller than the wavelength, and a value for a range is a mean over photon energy.", "The lowest plasmon is taken as the first energy at which ε₁ rises through zero with an ε₂ under 2, or under 5 if that zero is sharp. The strongest peak of energy loss can lie far higher. Over 8 eV ε₁ often grazes zero, so the plasmon can be many eV wide, and another zero could have counted. Its energy hasn't been tested against measurement."], "structure": {"cell": {"a": 3.909, "c": 17.166}, "sites": [["Sr", "3a", 0, 0, 0], ["Ni", "3b", 0, 0, 0.5], ["Si", "6c", 0, 0, 0.2039]], "relaxed_in": "r²SCAN", "starting_structure": "a calculated one from the Alexandria database"}, "values": {"unscreened_plasma_energy_of_free_electrons_eV": 4.49, "least_unscreened_plasma_energy_over_polarisations_eV": 3.3, "polarisation_of_plasmon_and_onset": "across c", "lowest_plasmon_eV": 14.72, "interband_onset_eV": null, "reflectance_percent": {"450 nm": 33, "550 nm": 36, "633 nm": 36, "650 nm": 37}, "permittivity_at_633_nm": {"ε1": 1.6, "ε2": 9.7}, "interband_ε2": {"0.5 eV": 14, "0.75 eV": 14, "1 eV": 13, "1.25 eV": 13, "1.5 eV": 11, "2 eV": 9.5, "3 eV": 9.4, "5 eV": 9.1}, "colour_CIELAB": {"L*": 67, "a*": 0, "b*": 3, "C*": 3}, "sunlight_absorbed_by_an_opaque_piece_percent": 54, "daylight_through_a_10_nm_film_percent": 44, "width_of_hyperbolic_range_eV": 0.0, "absorption_of_a_small_sphere_in_water_um2_per_um3": {"400 to 700 nm": 17, "700 to 1350 nm": 11}, "mean_interband_ε2_from_800_to_2500_nm": 13}, "ground_state": {"method": "r²SCAN", "program": "dft", "energy_above_hull_meV_per_atom": 0, "magnetic_order": "none"}, "notes_on_the_results": {"notes": ["The free electrons' plasma energy is 4.49 eV (5.0 across c and 3.3 along c). The plasmon is given for light polarised across c, where the crystal conducts best. That polarisation's ε₁ first rises through zero at 1.69 eV, but with an ε₂ of 14 that is too damped to count as a plasmon. The lowest zero that is sharp, or has little loss, is the plasmon at 14.72 eV.", "Up to 8 eV, the mean ε₂ of the transitions between bands has a local peak of 11 at 4.7 eV. For light polarised across c, the ε₂ of the transitions between bands is already over 1 at 0.3 eV, the lowest energy that is looked at, so no onset is given. A clear window, in which it stays under 1 just above the plasmon, is looked for only where the plasmon lies under 5 eV.", "At 633 nm, by axis, ε is 0.76 + 13i across c and 3.4 + 3.6i along c. Depending on the polarisation, it reflects 45% across c and 19% along c, a contrast of 27 points by the unrounded values.", "The absorption of a small sphere of it in water has no strong, clear peak between 0.5 and 5 eV, but rises to 50 μm² per μm³ by 5 eV. The sphere's plasmon needs ε₁ near −3.5 and a small ε₂.", "From 4.79 eV to 6.61 eV, ε₁ is negative for one polarisation and positive for another, and that is the widest of several such stretches. But to count as hyperbolic it has to be larger in size than ε₂ in both, and no such range is 0.05 eV wide. Within that stretch it comes nearest at 5.81 eV, where ε is −1.9 + 8.4i across c and 2.1 + 9.0i along c."]}, "run_times": {"this_property": ["r²SCAN single point with independent-particle optics (4 atoms, 864 k-points, 33 empty bands): 4.8 min on 4 vCPUs (AMD EPYC)."]}}